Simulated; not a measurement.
{"formula": "TlFeCl4", "space_group": "P2_1/m", "property": "altermagnetism and spin splitting", "method": {"name": "r²SCAN+U+rVV10 (U = 2.5 eV on Fe)", "program": "dft", "known_error": "Its classing of a given order agreed with a second analysis for all 137 antiferromagnets in our tests, so it is as sure as the calculated order and structure."}, "notes": ["These values belong to the calculated collinear order, which may well not be the real one, and another order would have others.", "In the calculated order, spins are opposed in half of the Fe–Fe pairs at 5.36 Å and in half at 6.09 Å. The real crystal's pattern can be another.", "The values leave out spin–orbit coupling.", "The remaining notes are on the crystal's structure and ground state.", "In our tests on five chlorides and bromides, the gap in r²SCAN with a U was up to 1.5 eV too narrow.", "r²SCAN+U+rVV10 can choose the wrong magnetic order, or give one to a crystal that really has none."], "structure": {"cell": {"a": 6.271, "b": 9.333, "c": 6.286, "beta": 98.76}, "sites": [["Tl", "2e", 0.0745, 0.25, 0.2019], ["Fe", "2e", 0.573, 0.25, 0.7078], ["Cl", "2e", 0.2225, 0.25, 0.7245], ["Cl", "2e", 0.605, 0.25, 0.3631], ["Cl", "4f", 0.2663, 0.5617, 0.1263]], "relaxed_in": "r²SCAN+U+rVV10 (U = 2.5 eV on Fe)", "starting_structure": "a calculated one from the Alexandria database"}, "values": {"is_altermagnet": false, "largest_spin_moment_within_a_sphere_μB": 3.89}, "ground_state": {"method": "r²SCAN+U+rVV10", "program": "dft", "energy_above_hull_meV_per_atom": 16, "magnetic_order": "antiferromagnetic"}, "notes_on_the_results": {"notes": ["It isn't an altermagnet, since a translation takes one spin's atoms to the other's, which makes the two spins' bands the same at every k-point. None of the orders that were searched is one.", "The remaining notes are on the crystal's structure and ground state.", "The crystal lies 16 meV per atom above another structure of this formula, one built by analogy with a form of TlFeBr₄, in space group Pnna."]}}